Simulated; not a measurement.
{"formula": "Mn2CoIn", "space_group": "Imm2", "property": "altermagnetism and spin splitting", "method": {"name": "r²SCAN", "program": "dft", "known_error": "Its classing of a given order agreed with a second analysis for all 137 antiferromagnets in our tests, so it is as sure as the calculated order and structure."}, "notes": ["The remaining notes are on the crystal's structure and ground state.", "r²SCAN puts the magnetic metals Cr, Fe and Co too low in energy beside many of their compounds, so one that has been made can seem unstable, most of all where that element is among its competing phases.", "r²SCAN can give a metal moments that are too large, or that the real one lacks, and can choose the wrong order.", "r²SCAN's large moments on Mn made several metals' volumes over 5% too large in our tests."], "caution": "The crystal's structure or ground state is in some doubt; see the notes after the results.", "values": {"is_altermagnet": false, "largest_spin_moment_within_a_sphere_μB": 3.81}, "structure": {"cell": {"a": 3.29, "b": 4.349, "c": 8.462}, "sites": [["Mn", "2a", 0, 0, 0], ["Mn", "2b", 0, 0.5, 0.2471], ["Co", "2a", 0, 0, 0.5163], ["In", "2b", 0, 0.5, 0.7646]], "relaxed_in": "r²SCAN", "starting_structure": "a calculated one from the Materials Project"}, "ground_state": {"method": "r²SCAN", "program": "dft", "energy_above_hull_meV_per_atom": 124, "magnetic_order": "antiferromagnetic"}, "notes_on_the_results": {"notes": ["In the calculated order, spins are parallel out to 2.55 Å, and opposed in all of the Mn1–Mn2 pairs at 2.70 Å and in none of the Co–Mn1 pairs at 2.73 Å. An element's sites are numbered as they come in the structure. The real crystal's pattern can be another.", "It isn't an altermagnet, since a translation takes one spin's atoms to the other's, which makes the two spins' bands the same at every k-point. None of the orders that were searched is one.", "The remaining notes are on the crystal's structure and ground state.", "The crystal's relaxation began in space group F-43m with 4 atoms in the primitive cell, and didn't keep that symmetry.", "Against the structure on which the magnetic orders were first compared, the lowest one's relaxation strains the crystal by up to 35.1% and shifts atoms by up to 0.07 Å."]}}